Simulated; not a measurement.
{"formula": "Ce2CrN3", "space_group": "Immm", "property": "orbital make-up of the electronic states", "method": {"name": "r²SCAN, with Löwdin's projections of the states", "program": "our DFT code", "known_error": "In our tests on 61 crystals, our DFT code and VASP agreed within 0.05 eV on a centre and 1 point on a share nine times in ten, but another choice of orbitals often changes a share by 10 to 60% of itself, and typically moves a centre by 0.1 eV, or by 0.3 for an early metal's d and 0.7 for a metal's p."}, "notes": ["Our DFT code projects the states on free atoms' orbitals, made orthogonal by Löwdin's method, and our own script averages over energy, so counts and shares are approximate.", "A shell's centre is the mean energy of the middle 80% of its filled states, over all its element's atoms, and its marks are the means around their 10% and 90% points. Its count includes its share of the bonds, so a formally empty shell has one too.", "What a shell has below the lowest energy that is counted, as in the 2s bands of N, O and F, is left out, so its count can be short.", "Energies are from the Fermi level, and states are counted down to −12 eV. A shell may have gaps between its marks, so its centre is a mean and needn't be a level. Weight in a distant band can pull a mark far out, and the centre too.", "Densities of states are of both spins, and are converged to about 5%, except beside narrow peaks and in dips. Those at the Fermi level are averaged over about 0.1 eV, so beside a steep edge they take in its tail.", "The rest of the states lies in shells that aren't named, such as most elements' outer s, or in no orbital, as between the atoms. Most metals' empty p shells aren't projected on, so their neighbours' counts and shares take in part of that weight.", "The d shell of Ce is wide enough to take in part of the neighbours' states, so its weight in the filled states and at the Fermi level can be too high.", "These states are calculated without spin–orbit coupling, which would split Ce 4f.", "The remaining notes are on the crystal's structure and ground state.", "r²SCAN leaves the 4f electron of trivalent Ce at the Fermi level, which can make an insulator a metal. A partly filled 4f shell has several states in r²SCAN, and a calculation can end in one that is up to 0.1 eV per atom above the lowest.", "r²SCAN can give a metal moments that are too large, or that the real one lacks, and can choose the wrong order."], "values": {"filled_shells": {"Ce 5d": {"electrons_per_atom": 1.7, "centre_eV": -3.2, "lower_mark_eV": -4.8, "upper_mark_eV": -0.9}, "Ce 4f": {"electrons_per_atom": 1.0, "centre_eV": -1.57, "lower_mark_eV": -3.6, "upper_mark_eV": -0.2}, "Cr 3d": {"electrons_per_atom": 4.5, "centre_eV": -2.3, "lower_mark_eV": -4.8, "upper_mark_eV": -0.6}, "N 2p": {"electrons_per_atom": 3.9, "centre_eV": -3.34, "lower_mark_eV": -5.0, "upper_mark_eV": -1.8}}, "states_at_the_fermi_level_per_eV_per_atom": 0.38, "mean_states_per_eV_per_atom_in_ranges_from_the_fermi_level": {"−1.5 to 0 eV": 0.45, "−0.3 to 0 eV": 0.26, "0 to 0.3 eV": 0.56, "0 to 1.5 eV": 3.03}, "shares_at_the_fermi_level_percent": {"Ce 4f": 73, "Ce 5d": 15, "Cr 3d": 7, "N 2p": 2, "the rest": 3}, "states_at_the_fermi_level_per_eV_per_atom_of_its_element": {"Ce 5d": 0.17, "Ce 4f": 0.83, "Cr 3d": 0.15, "N 2p": 0.017}}, "structure": {"cell": {"a": 3.425, "b": 3.831, "c": 12.476}, "sites": [["Ce", "4i", 0, 0, 0.354], ["Cr", "2a", 0, 0, 0], ["N", "2d", 0.5, 0, 0.5], ["N", "4i", 0, 0, 0.1662]], "relaxed_in": "r²SCAN", "starting_structure": "a calculated one from the Materials Project"}, "ground_state": {"method": "r²SCAN", "program": "our DFT code", "energy_above_hull_meV_per_atom": 0, "magnetic_order": "antiferromagnetic"}, "notes_on_the_results": {"notes": ["Within 1.5 eV of the Fermi level the density of states, per eV and atom and averaged over about 0.1 eV, is highest (7.71) at +0.70 eV. It stays above half of that from +0.43 to +0.93 eV. Within 1.5 eV of the Fermi level it is lowest (0.040) at −1.40 eV."]}, "run_times": {"this_property": ["Our DFT code, r²SCAN single point with density of states (12 atoms, 448 k-points, 2,548-point k-mesh for the density of states, spin-polarised): 79 s on 16 vCPUs (AMD EPYC)."]}}